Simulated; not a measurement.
{"formula": "Sc2AgGa9", "space_group": "P4/mmm", "property": "Bader charges", "method": {"name": "r²SCAN, with Bader's analysis of the density", "program": "our DFT code", "known_error": "In our tests on over 100 crystals, our DFT code's and VASP's mean charges of an element differed by 0.01 e in the median, and by about 0.3 e at most, in perchlorates, where our DFT code's match a calculation with all the electrons."}, "notes": ["Sites are numbered by element in the order of the structure's list, and are given only where an element's atoms differ by 0.05 e or more.", "A Bader charge is not an oxidation state: in a salt it's usually smaller, and in an alloy it also counts how the atoms share the space.", "Our own script averages the atoms' charges, and gives any maximum of the density on a bond between two like atoms of a non-metal or metalloid to those atoms.", "Electrons between the atoms, as in an electride, count as an atom's unless the density has a maximum there."], "values": {"mean_charges_e": {"Sc": 1.42, "Ag": -0.21, "Ga": -0.29}, "charges_of_unlike_sites_e": {"Ga1": -0.09, "Ga2": -0.49, "Ga3": -0.45, "Ga4": -0.17}, "mean_basin_volumes_Å3": {"Sc": 11.4, "Ag": 17.9, "Ga": 18.3}}, "structure": {"cell": {"a": 4.088, "c": 12.3}, "sites": [["Sc", "2g", 0, 0, 0.3334], ["Ag", "1a", 0, 0, 0], ["Ga", "1c", 0.5, 0.5, 0], ["Ga", "2e", 0, 0.5, 0.5], ["Ga", "2h", 0.5, 0.5, 0.3403], ["Ga", "4i", 0, 0.5, 0.1625]], "relaxed_in": "r²SCAN", "starting_structure": "a calculated one from the Alexandria database"}, "ground_state": {"method": "r²SCAN", "program": "our DFT code", "energy_above_hull_meV_per_atom": 76, "magnetic_order": "none"}, "run_times": {"this_property": ["Our DFT code, r²SCAN single point with Bader charges (12 atoms, 432 k-points): 32 s on 4 vCPUs (AMD EPYC)."]}}